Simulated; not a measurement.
{"formula": "Mg6NiSn", "space_group": "P4_2cm", "property": "Mössbauer parameters", "of": {"nucleus": "119Sn"}, "method": {"name": "r²SCAN", "program": "dft", "known_error": "In our tests its isomer shifts missed 27 measured ones by 0.12 mm/s on average, and its splittings were typically a quarter off, and too large for tin(II)."}, "notes": ["The parameters are for atoms at rest. Velocities are for the γ ray of 23.87 keV. The splitting has the sign of eQVzz, for the excited level's tabulated quadrupole moment Q of −132 mb (Stone, IAEA, INDC(NDS)-0833, 2021).", "The isomer shift is against CaSnO₃ or SnO₂, from the density at the nucleus by a straight line that is fitted to the measured shifts of 27 sites. How well it ranks similar crystals hasn't been tested.", "Spin–orbit coupling is left out, which can move the gradients at and beside Sn. In our tests it moved some heavy elements' by next to nothing, and Bi's in Bi₂Se₃ by over half.", "Where the asymmetry is near 1, the signs and Vzz's axis say little."], "values": {"sites": {"Sn": {"isomer_shift_mm_per_s": 1.83, "quadrupole_splitting_mm_per_s": 0.6, "Vzz_1e21_V_per_m2": -6.48, "asymmetry": 0.86, "Vzz_axis": "at 13° to its shortest bond (to Ni)"}}}, "structure": {"cell": {"a": 9.869, "c": 6.843}, "sites": [["Mg", "2a", 0, 0, 0], ["Mg", "2b", 0.5, 0.5, 0.0251], ["Mg", "4d", 0.2201, 0.2201, 0.1697], ["Mg", "8e", 0.0344, 0.3505, 0.4745], ["Mg", "8e", 0.2397, 0.4805, 0.7693], ["Ni", "4d", 0.3089, 0.3089, 0.4918], ["Sn", "4d", 0.172, 0.172, 0.7586]], "relaxed_in": "r²SCAN", "starting_structure": "a calculated one from the Materials Project"}, "ground_state": {"method": "r²SCAN", "program": "dft", "energy_above_hull_meV_per_atom": 23, "magnetic_order": "none"}, "notes_on_the_results": {"notes": ["At Sn, a coarser mesh of k-points changes the quadrupole splitting by 0.03 mm/s.", "By Löwdin's projections, Sn's valence shell holds 1.73 s and 4.36 p electrons, of which the p orbital along the axis of Vzz holds 1.44 electrons, and the two across it 1.46 each on average. These counts move charge from anions to cations, so they compare only between sites with like neighbours, and to about 0.03 electron. In our tests an imbalance of under 0.2 electron followed the gradient poorly. In a few test crystals an s electron was worth about +3.6 mm/s of shift, and a p electron −0.4."]}, "run_times": {"this_property": ["r²SCAN single point with electric field gradients, 2 runs (32 atoms): 41 s (72 k-points) and 88 s (144 k-points) on 16 vCPUs (Intel Xeon).", "r²SCAN single point (32 atoms, 128 k-points): 2.4 min on 16 vCPUs (Intel Xeon).", "Together these used 73 vCPU-minutes."]}}